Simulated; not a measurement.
{"formula": "Na2TlSbS4", "space_group": "P-42_1c", "property": "effective masses", "method": {"name": "r²SCAN+rVV10 without spin–orbit coupling or phonons, as the bare bands' conductivity masses, averaged over each edge's carriers at 300 K", "program": "The DFT code and BoltzTraP2 26.3.1", "known_error": "In our tests against HSE06 with spin–orbit coupling, r²SCAN's mean masses were 8% off for the electrons of 12 semiconductors and 13% off for the holes of nine, which were mostly too light."}, "notes": ["A carrier's mass is the harmonic mean over directions.", "The distance to the next band is the least at one k-point, among the states within 0.1 eV of the edge.", "Spin–orbit coupling on its heavy atoms can change the masses markedly.", "Coordinates of k are in the reciprocal axes of the conventional cell.", "The remaining notes are on the crystal's structure and ground state.", "The gap in r²SCAN+rVV10 is typically 20 to 30% too narrow, by our tests."], "caution": "Some of these results are doubtful; see the notes after them.", "structure": {"cell": {"a": 7.041, "c": 7.886}, "sites": [["Na", "4d", 0, 0.5, 0.104], ["Tl", "2a", 0, 0, 0], ["Sb", "2b", 0, 0, 0.5], ["S", "8e", 0.1682, 0.226, 0.3411]], "relaxed_in": "r²SCAN+rVV10", "starting_structure": "a calculated one, made by putting other elements into a structure from the Materials Project or the Crystallography Open Database and relaxing it with the learned potential PET-OMat"}, "values": {"electron_mass_mₑ": 1.6, "electron_masses_by_direction_mₑ": {"in the ab plane": 2.5, "along c": 0.91}, "electron_density_of_states_mass_mₑ": 5.4, "effective_density_of_conduction_states_at_300_K_per_cm3": 3.2e+20, "conduction_bottom_at": "near k = (0.4, 0.35, 0.5)", "distance_to_the_next_conduction_band_eV": 0.0, "hole_mass_mₑ": 1.4, "hole_masses_by_direction_mₑ": {"in the ab plane": 1.3, "along c": 1.4}, "hole_density_of_states_mass_mₑ": 3.3, "effective_density_of_valence_states_at_300_K_per_cm3": 1.5e+20, "valence_top_at": "near k = (0.13, 0, 0)", "distance_to_the_next_valence_band_eV": 0.0}, "ground_state": {"method": "r²SCAN+rVV10", "program": "dft", "energy_above_hull_meV_per_atom": 0, "magnetic_order": "none"}, "notes_on_the_results": {"notes": ["HSE06 puts the valence top at Γ, so the holes' masses may differ from these."]}, "run_times": {"this_property": ["r²SCAN+rVV10 single point with band energies, 6 runs (16 atoms, 36 k-points): from 11 s (bands at 24 k-points) to 48 s (bands at 145 k-points) on 16 vCPUs (Intel Xeon), summing to 3.3 min.", "r²SCAN+rVV10 single point with band energies (16 atoms, 36 k-points, bands at 2 k-points): 20 s on 4 vCPUs (Intel Xeon).", "BoltzTraP2, band interpolation and Boltzmann transport (16 atoms, 6 bands, 464 irreducible k-points): 9 s on 4 vCPUs (AMD EPYC).", "Together these used 54 vCPU-minutes."]}}